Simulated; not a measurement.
{"formula": "CrMnAl", "space_group": "I4mm", "property": "surface energy and work function", "of": {"face": "(1 0 1)", "terminations": ["Cr, with Al at 0.95 Å beneath it as cut", "Mn, with Al at 0.97 Å beneath it as cut"]}, "method": {"name": "r²SCAN on a slab", "program": "dft", "known_error": "In our r²SCAN tests on four faces of Fe and Ni, work functions were 0.25 to 1.0 eV too low, and Fe's mean surface energy matched measurement; other magnets' are untested."}, "notes": ["The slab was started in the crystal's magnetic order, and no other was tried at the face.", "The surface stress is rough: in our test on one face of a metal, it went from 0.8 to 1.9 N/m with the mesh and the thickness.", "The moments are sizes, for each element's outermost atoms, however deep those lie. Each is within a sphere whose radius is about 0.4 of its atom's shortest bond, so a change in that bond at the face changes the value by that alone.", "The cut breaks 20.8 Cr–Mn (2.58 to 3.01 Å), 13.9 Cr–Al (2.68 Å), 13.9 Mn–Al (2.65 Å) and 6.9 Al–Al (3.11 Å) bonds per nm², for the two new faces together.", "The slab's two sides differ, so its energy and stress are their means, and any pair of numbers is in the order of the terminations.", "The slab is bare and stoichiometric. A learned potential (PET-OMat) chose its cut and starting positions, from which r²SCAN relaxed it, with its middle held. A reconstruction may have been missed, and no other thickness was tried.", "The remaining notes are on the crystal's structure and ground state.", "r²SCAN puts the magnetic metals Cr, Fe and Co too low in energy beside many of their compounds, so one that has been made can seem unstable, most of all where that element is among its competing phases.", "r²SCAN can give a metal moments that are too large, or that the real one lacks, and can choose the wrong order.", "r²SCAN's large moments on Cr or Mn made several metals' volumes over 5% too large in our tests."], "structure": {"cell": {"a": 3.107, "c": 8.731}, "sites": [["Cr", "2a", 0, 0, 0], ["Mn", "2a", 0, 0, 0.3448], ["Al", "2a", 0, 0, 0.6751]], "relaxed_in": "r²SCAN", "starting_structure": "a calculated one from the Alexandria database", "slab": {"atoms": 24, "thickness_A": 11.7, "surface_cell": {"a": 3.11, "b": 9.27, "gamma": 90.0}}}, "values": {"mean_surface_energy_J_per_m2": 1.86, "work_function_eV": [3.92, 3.85], "mean_tensile_surface_stress_averaged_over_directions_N_per_m": 1.1, "outer_atoms_move_out_from_slab_middle_A": [{"Cr": 0.03}, {"Mn": -0.1}], "moment_within_spheres_of_topmost_atoms_μB": [{"Cr": 3.69, "Mn": 3.33}, {"Cr": 2.67, "Mn": 3.92}], "their_moment_within_spheres_in_the_crystal_μB": [{"Cr": 2.88, "Mn": 3.38}, {"Cr": 2.88, "Mn": 3.38}]}, "ground_state": {"method": "r²SCAN", "program": "dft", "energy_above_hull_meV_per_atom": 63, "magnetic_order": "antiferromagnetic"}, "notes_on_the_results": {"notes": ["Another cut of this face gives 1.93 J/m², as the mean of its two sides."]}, "run_times": {"this_property": ["The learned potential PET-OMat, first guess at the structure, which DFT may not use (6 atoms): 11 s on 4 vCPUs (AMD EPYC).", "The learned potential PET-OMat, screening and relaxations of candidate slabs, 3 runs (at most 96 atoms): from 23 s (1 face) to 1.7 min (12 faces) on 16 vCPUs (AMD EPYC), summing to 2.6 min.", "r²SCAN relaxation in a fixed cell, 4 runs (spin-polarised, cell with vacuum): from 12 s (12 atoms, 144 k-points, 4 steps) to 44 s (36 atoms, 45 k-points, 4 steps) on 16 vCPUs, summing to 2.0 min.", "r²SCAN single point, 7 runs (spin-polarised): from 14 s (6 atoms, 2,730 k-points) to 2.3 min (36 atoms, 91 k-points, cell with vacuum) on 16 vCPUs, summing to 7.4 min.", "Together these used 3.2 vCPU-hours.", "These runs were for 4 cuts of its faces together."]}}